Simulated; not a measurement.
{"formula": "CdZnSn2As4", "space_group": "I-4", "property": "effective masses", "method": {"name": "r²SCAN+rVV10 without spin–orbit coupling or phonons, as the bare bands' conductivity masses, averaged over each edge's carriers at 300 K", "program": "The DFT code and BoltzTraP2 26.3.1"}, "notes": ["A carrier's mass is the harmonic mean over directions.", "The distance to the next band is the least at one k-point, among the states within 0.1 eV of the edge.", "A density-of-states mass gives the effective density of states at 300 K, and can lie under the conductivity mass where a band isn't parabolic.", "Spin–orbit coupling on its heavy atoms can change the masses markedly.", "Spin–orbit coupling splits a degenerate valence top, and can make the holes' density-of-states mass lighter.", "The remaining notes are on the crystal's structure and ground state.", "The ground state's two gaps alone don't show whether spin–orbit coupling has inverted the bands."], "caution": "Some of these results are doubtful; see the notes after them.", "values": {"electron_mass_mₑ": 0.022, "electron_masses_by_direction_mₑ": {"in the ab plane": 0.022, "along c": 0.022}, "electron_density_of_states_mass_mₑ": 0.018, "effective_density_of_conduction_states_at_300_K_per_cm3": 5.8e+16, "conduction_bottom_at": "Γ", "distance_to_the_next_conduction_band_eV": 1.3, "hole_mass_mₑ": 0.41, "hole_masses_by_direction_mₑ": {"in the ab plane": 0.42, "along c": 0.4}, "hole_density_of_states_mass_mₑ": 1.4, "effective_density_of_valence_states_at_300_K_per_cm3": 3.9e+19, "valence_top_at": "Γ", "distance_to_the_next_valence_band_eV": 0.0}, "structure": {"cell": {"a": 5.968, "c": 11.878}, "sites": [["Cd", "2a", 0, 0, 0], ["Zn", "2c", 0, 0.5, 0.25], ["Sn", "2b", 0, 0, 0.5], ["Sn", "2d", 0, 0.5, 0.75], ["As", "8g", 0.2377, 0.2601, 0.3698]], "relaxed_in": "r²SCAN+rVV10", "starting_structure": "a calculated one from the Open Quantum Materials Database"}, "ground_state": {"method": "r²SCAN+rVV10", "program": "dft", "energy_above_hull_meV_per_atom": 6, "magnetic_order": "none"}, "notes_on_the_results": {"notes": ["Three bands meet at the valence top.", "The gap of these bands, 0.15 eV, is well under HSE06's with spin–orbit coupling, 0.39, so a light band's mass is probably too light.", "The remaining notes are on the crystal's structure and ground state.", "In r²SCAN+rVV10, a gap as narrow as this crystal's is often half the real one, or less."], "on_the_method": {"known_error": "These bands' gap is far from HSE06's, which our tests don't cover, and a light band's mass can then be off by a factor of two or more."}}, "run_times": {"this_property": ["r²SCAN+rVV10 single point with band energies, 2 runs (8 atoms, 128 k-points): 18 s (bands at 1 k-point) and 20 s (bands at 39 k-points) on 4 vCPUs (AMD EPYC).", "r²SCAN+rVV10 single point with band energies, 5 runs (8 atoms, 128 k-points): from 18 s to 66 s (both of those: bands at 320 k-points) on 16 vCPUs, summing to 3.0 min.", "BoltzTraP2, band interpolation and Boltzmann transport (8 atoms, 4 bands, 699 irreducible k-points): 17 s on 4 vCPUs (AMD EPYC).", "Together these used 52 vCPU-minutes."]}}